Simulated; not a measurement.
{"formula": "Zn7V3O12(SO4)(OH)3", "space_group": "P6_3mc", "property": "band gap under pressure", "method": {"name": "r²SCAN, from cells of slightly less and more volume with the shape and atoms relaxed, at 0 K", "program": "dft", "known_error": "In our tests of r²SCAN on nine mostly stiff crystals without moments, the gap's dE/d ln V was on average 1.0 eV from the measured one and its dE/dP 7 meV per GPa, though a soft crystal's error per GPa can be many times that."}, "notes": ["The remaining notes are on the crystal's structure and ground state.", "In our tests on thirteen oxides of pentavalent V, the gap in r²SCAN was from 13% narrower than the measured one to 30% wider, and more often wider."], "caution": "Some of these results are doubtful; see the notes after them.", "structure": {"cell": {"a": 12.736, "c": 5.167}, "sites": [["Zn", "2a", 0, 0, 0], ["Zn", "12d", 0.0791, 0.4254, 0.1825], ["V", "6c", 0.151, 0.849, 0.7075], ["H", "6c", 0.4362, 0.5638, 0.7956], ["S", "2b", "1/3", "2/3", 0.4263], ["O", "2b", "1/3", "2/3", 0.7067], ["O", "6c", 0.0743, 0.9257, 0.7498], ["O", "6c", 0.1916, 0.8084, 0.9961], ["O", "6c", 0.3965, 0.6035, 0.3221], ["O", "6c", 0.473, 0.527, 0.8981], ["O", "12d", 0.0674, 0.3468, 0.5277]], "relaxed_in": "r²SCAN", "starting_structure": "a calculated one from the Materials Project"}, "values": {"gap_slope_with_pressure_meV_per_GPa": -2.4, "gap_slope_with_log_volume_eV": 0.25, "least_direct_gap_slope_with_log_volume_eV": 0.26, "hydrostatic_bulk_modulus_GPa": 102}, "ground_state": {"method": "r²SCAN", "program": "dft", "energy_above_hull_meV_per_atom": 0, "band_gap_eV": 3.01, "magnetic_order": "none"}, "notes_on_the_results": {"notes": ["With 2% less and more volume (steps of 0.02 in ln V), and the shape and atoms relaxed, the pressure changes by +2.11 and −1.98 GPa, which is a bulk modulus of 102 GPa. Each 1% of volume changes a by 0.32% and c by 0.35%.", "The r²SCAN gap changes by −6 meV when squeezed and by +4 meV when stretched, so dE/d ln V is 0.25 eV and dE/dP is −2.4 meV per GPa.", "The least direct gap changes by −6 meV when squeezed and by +4 meV when stretched, so its dE/d ln V is 0.26 eV and its dE/dP is −2.5 meV per GPa.", "A slope of under 1 eV in the volume is within the method's error, so even its sign is unsure."]}, "run_times": {"this_property": ["r²SCAN relaxation in a fixed cell, 5 runs (66 atoms, 63 k-points): from 36 s (1 step) to 2.8 min (6 steps) on 16 vCPUs, summing to 7.5 min.", "r²SCAN single point with band energies, 3 runs (66 atoms, 20 k-points, bands at 25 k-points): 57 to 76 s each on 16 vCPUs (Intel Xeon), summing to 3.3 min.", "Together these used 2.9 vCPU-hours."]}}